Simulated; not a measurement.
{"formula": "Ni9Ga2S2", "space_group": "I-4m2", "property": "electric field gradients and quadrupole couplings", "method": {"name": "r²SCAN", "program": "our DFT code", "known_error": "In our tests on 74 crystals, none a known magnet or with a U, 83 quadrupole couplings lay typically 10% from the measured ones, but small ones can be far off, and in four salts with nearly degenerate d orbitals Fe's Mössbauer splittings were mostly 1.6 to 3 times too large."}, "notes": ["The gradients are for atoms at rest. Vzz is the tensor's principal value of largest size. A coupling is the size of eQVzz/h, for the isotope's tabulated quadrupole moment Q (Stone, IAEA, INDC(NDS)-0833, 2021). A site's number counts its element's sites in the structure's order.", "The gradients are those of the magnetic state, whose order, uneven filling of the orbitals or slight distortion can give a site a gradient or an asymmetry that the structure's symmetry forbids. Where it makes a site's atoms differ, the largest is given. An NQR line leaves out the hyperfine field of that order, which would split it."], "caution": "Some of these results are doubtful; see the notes after them.", "structure": {"cell": {"a": 3.573, "c": 24.391}, "sites": [["Ni", "2a", 0, 0, 0], ["Ni", "4e", 0, 0, 0.106], ["Ni", "4e", 0, 0, 0.2499], ["Ni", "4e", 0, 0, 0.3943], ["Ni", "4f", 0, 0.5, 0.1793], ["Ga", "4f", 0, 0.5, 0.6783], ["S", "4f", 0, 0.5, 0.0532]], "relaxed_in": "r²SCAN", "starting_structure": "a guess, made by putting other elements into another crystal's structure, and relaxing or resizing it with learned potentials"}, "values": {"sites": {"Ni1": {"Vzz_1e21_V_per_m2": -0.73, "asymmetry": 0.0, "isotope": "61Ni", "quadrupole_coupling_size_MHz": 2.85, "highest_NQR_line_MHz": 1.42}, "Ni2": {"Vzz_1e21_V_per_m2": -2.27, "asymmetry": 0.43, "isotope": "61Ni", "quadrupole_coupling_size_MHz": 8.89, "highest_NQR_line_MHz": 4.58}, "Ni3": {"Vzz_1e21_V_per_m2": -2.28, "asymmetry": 0.21, "isotope": "61Ni", "quadrupole_coupling_size_MHz": 8.91, "highest_NQR_line_MHz": 4.49}, "Ni4": {"Vzz_1e21_V_per_m2": 1.12, "asymmetry": 0.8, "isotope": "61Ni", "quadrupole_coupling_size_MHz": 4.4, "highest_NQR_line_MHz": 2.42}, "Ni5": {"Vzz_1e21_V_per_m2": -2.1, "asymmetry": 0.21, "isotope": "61Ni", "quadrupole_coupling_size_MHz": 8.24, "highest_NQR_line_MHz": 4.15}, "Ga": {"Vzz_1e21_V_per_m2": -0.51, "asymmetry": 0.25, "Vzz_axis": "along c", "isotope": "69Ga", "quadrupole_coupling_size_MHz": 2.1, "highest_NQR_line_MHz": 1.06}, "S": {"Vzz_1e21_V_per_m2": -2.02, "asymmetry": 0.86, "isotope": "33S", "quadrupole_coupling_size_MHz": 3.39, "highest_NQR_line_MHz": 1.9}}}, "ground_state": {"method": "r²SCAN", "program": "our DFT code", "energy_above_hull_meV_per_atom": 5, "magnetic_order": "ferrimagnetic", "kind_of_order_is_decided_in_this_method": false}, "notes_on_the_results": {"notes": ["By Löwdin's projections, Ga's p orbital along the axis of Vzz holds 0.91 electrons, and the two across it 0.88 each on average. These counts move charge from anions to cations, so they compare only between sites with like neighbours, and to about 0.03 electron. In our tests an imbalance of under 0.2 electron followed the gradient poorly.", "The gradient at Ni1, Ni2, Ni3, Ni4 and Ni5 is less sure than the known error says. In our repeats of gradients over 0.3 × 10²¹ V/m² that passed our other checks, our DFT code's and VASP's sizes differed by over a quarter at 17 of 48 sites of Ni and 12 of 44 of Ir, against 4% of all others.", "At Ni1, Ni2, Ni3, Ni4, Ni5 and S, a coarser mesh of k-points may change the gradient by up to a quarter, or by 0.04 × 10²¹ V/m² where it is small.", "Where the asymmetry is near 1, Vzz's sign and axis say little.", "The remaining notes are on the crystal's structure and ground state.", "The magnetic order is undecided, since the lowest states are too close to rank with confidence. DFT often gives a metal weak moments that the real one lacks, so this one's may not be real."]}, "run_times": {"this_property": ["Our DFT code, r²SCAN single point with electric field gradients, 2 runs (13 atoms, spin-polarised): 98 s (675 k-points) and 2.4 min (1,323 k-points) on 16 vCPUs (AMD EPYC).", "Our DFT code, r²SCAN single point (13 atoms, 675 k-points, spin-polarised): 1.8 min on 16 vCPUs (AMD EPYC).", "Together these used 93 vCPU-minutes."]}}